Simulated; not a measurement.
{"material": "Pd₅B₂ on InGaP₂(001)", "family": "metallic compounds on III–V and II–VI semiconductors", "design": {"semiconductor": "InGaP2", "face": "(001)", "contact": "Pd5B2"}, "name": "Pd₅B₂ on InGaP₂(001)", "semiconductor": "InGaP2", "semiconductor_face": "(001)", "contact": "Pd5B2", "contact_structure": "relaxed from COD 1525620", "contact_space_group": "C2/c", "spin": "none, so any magnetic order is left out", "terminating_element": null, "segregated_element": null, "method": "Periodic cells of alternating semiconductor and contact, each with two interfaces and its own orientation of the contact, which takes the strain. The learned potential PET-MAD chose each cell's endings and arrangement. Our DFT code then relaxed all but the semiconductor's middle in r²SCAN (PAW, 480 eV). A barrier joins r²SCAN's Fermi level to the bulk's HSE06 band edges through the electrostatic potential in that middle, with spin–orbit coupling in the valence edge. It and the interface energy are means of the cell's two interfaces. The interface energy is against the bulk semiconductor and the strained contact, whose strain energy is the learned potential's, at the chemical potentials given, which are in the middle of any range that is left free, and against the pure element for any added atoms. That with no reservoir has each cell at the potentials that favour it least, of those that the two crystals allow with the difference between the two mixed elements held as given. A relaxation has settled once its forces are under 0.12 eV/Å and the next step promises under 0.03 eV, or once they are under 0.35 eV/Å and two steps have gained under 0.03 eV.", "check_against_measurements": {"summary": "This method failed its comparison with measurements on such contacts. Against 47 published barriers of cleanly laid contacts on III–V crystals, nearly all pure metals and two on an antimony-covered face, it was 0.30 eV off (root mean square), and 0.19 eV too low on average. The difference between two contacts on one crystal was 0.22 eV off, which is worse than the 0.17 eV of predicting none, though the difference between two semiconductors under one metal did beat that. These compounds, the ordered alloys and interface energies are unchecked. So these values are this method's, and aren't known to be a real contact's.", "properties": {}}, "notes": ["every interface is clean and at 0 K; the search lets the outer 3 to 4 Å of each crystal mix, which for a reactive metal can take up most or all of the contact, as that may be only 11 Å thick", "the search is short and can miss the lowest arrangement, and the barriers have no image lowering or band bending", "the k-mesh is shifted to leave out the zone's centre, so states at a band's very edge aren't sampled; a negative barrier means that the Fermi level lies in the band, and its size is rough", "VASP supplied the band edges' small steps from the k-mesh to the true extrema, and the spin–orbit shift", "the two mixed elements' chemical potentials differ as the energies of formation of InP and GaP do, or as nearly as the contact allows", "InGaP₂ is an ordered crystal, which stands for the alloy with equal parts"], "caution": "Some of these results are doubtful; see the notes after them.", "electron_barrier_eV": 0.91, "hole_barrier_eV": 0.82, "hse06_band_gap_eV": 1.73, "interface_energy_J_per_m2": 0.49, "interface_energy_with_no_reservoir_J_per_m2": 0.77, "values_are": "means over the cells", "cells_without_a_result": 0, "barrier_standard_error_eV": 0.07, "barrier_standard_error_is": "from the 0.14 eV by which such a contact's cells usually scatter", "chemical_potentials_against_the_elements_eV": {"In": -0.35, "Ga": -0.64, "P": -0.35, "Pd": -0.19, "B": -0.47}, "cells": [{"contact_face": "(110)", "contact_strains_percent": [3.3, -3.7], "area_angstrom2": 112.1, "formula": "B24Ga28In29P61Pd77", "electron_barrier_eV": 0.9, "hole_barrier_eV": 0.84, "interface_energy_J_per_m2": 0.49, "k_mesh": [4, 2, 1], "largest_force_eV_per_angstrom": 0.061, "relaxation_settled": true, "thickest_mixed_layer_angstrom": 1.9, "contact_atoms": 101, "contact_atoms_over_3.6_angstrom_from_the_semiconductors": 48, "structure_from_the_learned_potential": {"lattice_angstrom": [[-8.004, -4.002, 0.0], [4.002, -12.006, 0.0], [4.295, -2.051, 35.422]], "species": ["Pd", "Pd", "Pd", "B", "B", "B", "Pd", "Pd", "Pd", "Pd", "Pd", "B", "B", "Pd", "B", "Pd", "Pd", "Pd", "Pd", "Pd", "Pd", "Pd", "Pd", "Pd", "P", "Pd", "Pd", "P", "In", "Pd", "P", "Pd", "P", "P", "P", "Pd", "In", "In", "In", "In", "In", "In", "In", "P", "P", "P", "P", "P", "P", "P", "Ga", "Ga", "Ga", "Ga", "Ga", "Ga", "Ga", "P", "P", "P", "P", "P", "P", "P", "In", "In", "In", "In", "In", "In", "In", "P", "P", "P", "P", "P", "P", "P", "Ga", "Ga", "Ga", "Ga", "Ga", "Ga", "Ga", "P", "P", "P", "P", "P", "P", "P", "In", "In", "In", "In", "In", "In", "In", "P", "P", "P", "P", "P", "P", "P", "Ga", "Ga", "Ga", "Ga", "Ga", "Ga", "Ga", "P", "P", "P", "P", "P", "P", "P", "In", "In", "In", "In", "In", "In", "In", "P", "P", "P", "P", "P", "P", "P", "Ga", "Ga", "Ga", "Ga", "Ga", "Ga", "Pd", "Pd", "P", "P", "Pd", "P", "Ga", "Pd", "P", "Pd", "P", "P", "Pd", "Pd", "Pd", "Pd", "Pd", "Pd", "Pd", "Pd", "Pd", "Pd", "Pd", "B", "B", "B", "Pd", "Pd", "Pd", "Pd", "Pd", "B", "B", "Pd", "Pd", "B", "Pd", "Pd", "Pd", "Pd", "B", "B", "B", "Pd", "Pd", "Pd", "Pd", "Pd", "Pd", "B", "B", "B", "Pd", "Pd", "Pd", "Pd", "Pd", "Pd", "Pd", "Pd", "Pd", "Pd", "Pd", "Pd", "B", "B", "B", "Pd", "Pd", "Pd", "Pd", "Pd", "Pd", "B", "B", "B", "Pd", "Pd", "Pd"], "cartesian_positions_angstrom": [[1.472, -10.336, -14.999], [-5.212, -8.993, -15.043], [-3.846, -3.71, -15.059], [-2.712, -5.762, -15.058], [2.686, -12.514, -14.962], [-3.969, -11.066, -14.979], [-1.786, -12.053, -14.724], [-0.462, -6.758, -14.722], [-7.079, -5.347, -14.513], [0.353, -4.083, -14.285], [-2.24, -14.69, -14.136], [-5.817, -7.126, -14.102], [0.81, -8.398, -14.046], [-0.958, -9.516, -14.006], [-0.356, -13.764, -13.984], [-3.046, -7.605, -13.999], [-4.363, -12.826, -13.861], [-1.82, -2.178, -13.718], [3.264, -11.656, -13.101], [-2.09, -5.153, -13.099], [-3.587, -10.204, -13.01], [0.267, -12.106, -12.894], [1.63, -6.752, -12.778], [-4.862, -5.813, -12.76], [-6.477, -4.142, -12.341], [1.362, -9.45, -12.24], [-4.367, -2.961, -12.197], [-0.568, -3.489, -12.218], [-0.931, -7.658, -11.984], [-2.322, -12.333, -11.911], [-3.93, -8.129, -11.921], [-6.268, -8.006, -11.872], [-4.702, -12.028, -11.679], [1.861, -11.714, -11.293], [-2.45, -3.812, -11.128], [-3.71, -15.643, -10.479], [-1.97, -10.36, -10.18], [-6.039, -6.042, -10.06], [-6.023, -9.904, -10.036], [-1.731, -13.847, -9.94], [-2.05, -6.094, -9.878], [-2.005, -1.732, -9.656], [2.016, -9.672, -9.623], [-3.96, -10.013, -8.493], [-3.855, -14.062, -8.346], [-4.078, -6.013, -8.385], [-0.12, -9.962, -8.337], [0.023, -6.013, -8.365], [0.084, -2.002, -8.295], [0.005, -13.952, -8.153], [-3.99, -11.946, -7.083], [-4.015, -8.041, -7.1], [-3.984, -4.041, -7.007], [-0.011, -11.921, -6.949], [-0.05, -7.974, -7.016], [0.026, -4.041, -7.03], [0.04, -0.006, -6.982], [2.0, -8.011, -5.756], [-5.982, -8.02, -5.729], [-5.973, -4.006, -5.694], [-2.034, -11.989, -5.705], [-2.044, -7.997, -5.725], [-1.975, -4.014, -5.723], [2.021, -11.995, -5.703], [2.001, -10.005, -4.164], [2.001, -6.003, -4.164], [-6.003, -6.003, -4.164], [-2.001, -14.007, -4.164], [-2.001, -10.005, -4.164], [-2.001, -6.003, -4.164], [-2.001, -2.001, -4.164], [-4.002, -14.007, -2.616], [-4.002, -10.005, -2.616], [-4.002, -6.003, -2.616], [-4.002, -2.001, -2.616], [0.0, -10.005, -2.616], [0.0, -6.003, -2.616], [0.0, -2.001, -2.616], [-4.002, -12.006, -1.308], [-4.002, -8.004, -1.308], [-4.002, -4.002, -1.308], [0.0, -12.006, -1.308], [0.0, -8.004, -1.308], [0.0, -4.002, -1.308], [0.0, 0.0, -1.308], [2.001, -8.004, 0.0], [-6.003, -8.004, 0.0], [-6.003, -4.002, 0.0], [-2.001, -12.006, 0.0], [-2.001, -8.004, 0.0], [-2.001, -4.002, 0.0], [2.001, -12.006, 0.0], [2.001, -10.005, 1.549], [2.001, -6.003, 1.549], [-6.003, -6.003, 1.549], [-2.001, -14.007, 1.549], [-2.001, -10.005, 1.549], [-2.001, -6.003, 1.549], [-2.001, -2.001, 1.549], [-4.002, -14.007, 3.098], [-4.002, -10.005, 3.098], [-4.002, -6.003, 3.098], [-4.002, -2.001, 3.098], [0.0, -10.005, 3.098], [0.0, -6.003, 3.098], [0.0, -2.001, 3.098], [-4.002, -12.006, 4.406], [-4.002, -8.004, 4.406], [-4.002, -4.002, 4.406], [0.0, -12.006, 4.406], [0.0, -8.004, 4.406], [0.0, -4.002, 4.406], [0.0, 0.0, 4.406], [1.992, -8.049, 5.711], [-6.023, -8.012, 5.688], [-5.993, -3.97, 5.711], [-1.983, -11.996, 5.719], [-1.998, -8.06, 5.717], [-1.999, -3.963, 5.721], [2.005, -12.011, 5.722], [-2.066, -6.014, 7.174], [-6.057, -5.998, 7.203], [1.912, -6.028, 7.203], [-1.882, -13.97, 7.288], [-1.965, -1.968, 7.327], [1.971, -10.035, 7.319], [-1.982, -10.044, 7.346], [-4.055, -6.116, 8.72], [-4.117, -10.055, 8.753], [-3.927, -14.086, 8.777], [-0.108, -5.974, 8.761], [0.066, -1.941, 8.901], [0.086, -13.896, 8.936], [0.01, -10.028, 8.997], [-4.006, -4.062, 9.845], [-4.264, -12.09, 9.97], [0.249, -4.017, 10.03], [-4.224, -8.086, 10.11], [-0.294, -7.922, 10.121], [-7.493, -3.96, 10.288], [0.466, -11.946, 10.356], [1.6, -9.293, 11.236], [2.438, -11.563, 11.595], [-2.34, -8.051, 11.582], [-6.061, -8.616, 11.709], [-2.653, -4.528, 11.79], [-0.892, -13.297, 11.86], [-5.35, -4.046, 11.892], [-3.007, -11.655, 11.873], [-1.13, -10.236, 11.975], [1.233, -6.973, 12.005], [-6.104, -6.308, 12.19], [-3.293, -14.021, 12.301], [-0.645, -3.398, 12.339], [-1.085, -6.247, 12.572], [0.204, -0.722, 12.954], [1.432, -13.196, 12.959], [-3.822, -6.456, 13.002], [-3.528, -9.498, 13.134], [-4.962, -11.884, 13.184], [2.351, -10.634, 13.757], [-2.966, -3.914, 13.962], [0.253, -8.618, 13.878], [-2.866, -15.121, 14.085], [-1.51, -9.722, 14.002], [-0.146, -4.4, 14.105], [-1.053, -14.112, 14.171], [-6.373, -7.333, 14.234], [1.193, -6.069, 14.342], [-0.279, -11.428, 14.477], [-5.565, -4.774, 14.719], [1.973, -12.379, 14.89], [-3.304, -5.754, 14.999], [-2.181, -7.818, 15.004], [-0.843, -2.475, 15.071], [-4.579, -10.986, 14.977], [-3.461, -13.221, 15.1], [-1.172, -5.337, 15.619], [-2.612, -10.585, 15.617], [-3.979, -15.908, 15.716], [-6.876, -5.9, 15.911], [0.005, -7.325, 15.653], [-1.437, -12.641, 15.765], [-4.498, -6.951, 16.179], [2.129, -8.263, 15.991], [-3.198, -1.607, 16.078], [-5.008, -9.619, 16.501], [1.619, -10.996, 16.56], [-3.581, -4.379, 16.679], [-1.876, -3.252, 16.861], [-3.176, -8.634, 16.79], [-4.619, -13.968, 16.876], [0.846, -3.794, 16.881], [-0.468, -9.139, 16.722], [-1.773, -14.513, 16.891], [0.514, -6.554, 17.597], [-0.836, -11.918, 17.664], [-6.129, -5.236, 17.758], [-0.871, -1.602, 17.748], [-2.208, -6.957, 17.739], [-3.58, -12.295, 17.686], [-1.234, -4.377, 18.568], [-2.527, -9.746, 18.48], [-3.913, -15.024, 18.615], [1.516, -4.911, 18.567], [0.107, -10.214, 18.513], [-5.161, -3.558, 18.648], [-3.398, -2.481, 18.75], [-4.655, -7.911, 18.823], [1.889, -9.156, 18.665], [-3.849, -5.225, 19.372], [-5.216, -10.584, 19.197], [1.479, -11.837, 19.305], [-1.608, -6.21, 19.614], [-2.87, -11.629, 19.546], [-0.212, -0.884, 19.629], [0.95, -3.005, 19.749], [-0.49, -8.266, 19.698], [-1.762, -13.612, 19.773]]}, "structure_relaxed_in_r2scan": {"lattice_angstrom": [[-8.004, -4.002, 0.0], [4.002, -12.006, 0.0], [4.316, -2.064, 35.451]], "species": ["Pd", "Pd", "Pd", "B", "B", "B", "Pd", "Pd", "Pd", "Pd", "Pd", "B", "B", "Pd", "B", "Pd", "Pd", "Pd", "Pd", "Pd", "Pd", "Pd", "Pd", "Pd", "P", "Pd", "Pd", "P", "In", "Pd", "P", "Pd", "P", "P", "P", "Pd", "In", "In", "In", "In", "In", "In", "In", "P", "P", "P", "P", "P", "P", "P", "Ga", "Ga", "Ga", "Ga", "Ga", "Ga", "Ga", "P", "P", "P", "P", "P", "P", "P", "In", "In", "In", "In", "In", "In", "In", "P", "P", "P", "P", "P", "P", "P", "Ga", "Ga", "Ga", "Ga", "Ga", "Ga", "Ga", "P", "P", "P", "P", "P", "P", "P", "In", "In", "In", "In", "In", "In", "In", "P", "P", "P", "P", "P", "P", "P", "Ga", "Ga", "Ga", "Ga", "Ga", "Ga", "Ga", "P", "P", "P", "P", "P", "P", "P", "In", "In", "In", "In", "In", "In", "In", "P", "P", "P", "P", "P", "P", "P", "Ga", "Ga", "Ga", "Ga", "Ga", "Ga", "Pd", "Pd", "P", "P", "Pd", "P", "Ga", "Pd", "P", "Pd", "P", "P", "Pd", "Pd", "Pd", "Pd", "Pd", "Pd", "Pd", "Pd", "Pd", "Pd", "Pd", "B", "B", "B", "Pd", "Pd", "Pd", "Pd", "Pd", "B", "B", "Pd", "Pd", "B", "Pd", "Pd", "Pd", "Pd", "B", "B", "B", "Pd", "Pd", "Pd", "Pd", "Pd", "Pd", "B", "B", "B", "Pd", "Pd", "Pd", "Pd", "Pd", "Pd", "Pd", "Pd", "Pd", "Pd", "Pd", "Pd", "B", "B", "B", "Pd", "Pd", "Pd", "Pd", "Pd", "Pd", "B", "B", "B", "Pd", "Pd", "Pd"], "cartesian_positions_angstrom": [[1.46, -10.298, -15.05], [-5.22, -8.983, -15.074], [-3.852, -3.69, -15.107], [-2.717, -5.751, -15.082], [2.693, -12.544, -14.96], [-3.969, -11.061, -15.007], [-1.789, -12.051, -14.755], [-0.459, -6.767, -14.708], [-7.081, -5.345, -14.528], [0.345, -4.084, -14.303], [-2.245, -14.684, -14.15], [-5.825, -7.114, -14.15], [0.841, -8.414, -14.067], [-0.958, -9.513, -14.038], [-0.369, -13.736, -14.005], [-3.054, -7.595, -14.021], [-4.366, -12.799, -13.886], [-1.875, -2.198, -13.723], [3.222, -11.664, -13.108], [-2.148, -5.151, -13.113], [-3.595, -10.175, -13.028], [0.244, -12.104, -12.873], [1.623, -6.762, -12.714], [-4.888, -5.822, -12.74], [-6.484, -4.128, -12.359], [1.363, -9.471, -12.271], [-4.368, -2.979, -12.214], [-0.584, -3.511, -12.234], [-0.968, -7.684, -12.005], [-2.334, -12.348, -11.937], [-3.943, -8.1, -11.923], [-6.297, -8.004, -11.873], [-4.71, -12.056, -11.669], [1.855, -11.76, -11.238], [-2.436, -3.835, -11.103], [-3.666, -15.644, -10.493], [-1.973, -10.342, -10.234], [-6.057, -6.049, -10.058], [-5.996, -9.882, -10.03], [-1.703, -13.847, -9.959], [-2.03, -6.141, -9.86], [-2.0, -1.755, -9.626], [2.046, -9.697, -9.641], [-3.943, -10.006, -8.484], [-3.834, -14.066, -8.337], [-4.08, -6.018, -8.387], [-0.107, -9.953, -8.352], [0.035, -6.012, -8.357], [0.09, -1.996, -8.274], [0.004, -13.966, -8.14], [-3.987, -11.947, -7.085], [-4.011, -8.043, -7.093], [-3.989, -4.055, -7.008], [-0.009, -11.914, -6.96], [-0.042, -7.982, -7.013], [0.026, -4.043, -7.019], [0.041, 0.0, -6.97], [2.006, -8.012, -5.75], [-5.982, -8.014, -5.722], [-5.972, -4.007, -5.685], [-2.027, -11.989, -5.706], [-2.039, -7.995, -5.72], [-1.983, -4.014, -5.72], [2.015, -11.994, -5.702], [2.001, -10.005, -4.164], [2.001, -6.003, -4.164], [-6.003, -6.003, -4.164], [-2.001, -14.007, -4.164], [-2.001, -10.005, -4.164], [-2.001, -6.003, -4.164], [-2.001, -2.001, -4.164], [-4.002, -14.007, -2.616], [-4.002, -10.005, -2.616], [-4.002, -6.003, -2.616], [-4.002, -2.001, -2.616], [0.0, -10.005, -2.616], [0.0, -6.003, -2.616], [0.0, -2.001, -2.616], [-4.002, -12.006, -1.308], [-4.002, -8.004, -1.308], [-4.002, -4.002, -1.308], [0.0, -12.006, -1.308], [0.0, -8.004, -1.308], [0.0, -4.002, -1.308], [0.0, 0.0, -1.308], [2.001, -8.004, 0.0], [-6.003, -8.004, 0.0], [-6.003, -4.002, 0.0], [-2.001, -12.006, 0.0], [-2.001, -8.004, 0.0], [-2.001, -4.002, 0.0], [2.001, -12.006, 0.0], [2.001, -10.005, 1.549], [2.001, -6.003, 1.549], [-6.003, -6.003, 1.549], [-2.001, -14.007, 1.549], [-2.001, -10.005, 1.549], [-2.001, -6.003, 1.549], [-2.001, -2.001, 1.549], [-4.002, -14.007, 3.098], [-4.002, -10.005, 3.098], [-4.002, -6.003, 3.098], [-4.002, -2.001, 3.098], [0.0, -10.005, 3.098], [0.0, -6.003, 3.098], [0.0, -2.001, 3.098], [-4.002, -12.006, 4.406], [-4.002, -8.004, 4.406], [-4.002, -4.002, 4.406], [0.0, -12.006, 4.406], [0.0, -8.004, 4.406], [0.0, -4.002, 4.406], [0.0, 0.0, 4.406], [1.994, -8.046, 5.704], [-6.024, -8.006, 5.688], [-5.997, -3.972, 5.706], [-1.982, -11.997, 5.719], [-1.996, -8.06, 5.717], [-2.004, -3.955, 5.723], [1.996, -12.004, 5.727], [-2.069, -6.013, 7.173], [-6.061, -5.992, 7.208], [1.913, -6.027, 7.197], [-1.882, -13.979, 7.284], [-1.967, -1.96, 7.338], [1.957, -10.022, 7.316], [-1.974, -10.044, 7.344], [-4.061, -6.126, 8.72], [-4.109, -10.063, 8.741], [-3.942, -14.1, 8.767], [-0.106, -5.946, 8.754], [0.058, -1.92, 8.918], [0.068, -13.908, 8.939], [0.013, -9.96, 8.999], [-3.995, -4.076, 9.834], [-4.162, -12.092, 9.948], [0.291, -3.997, 10.034], [-4.261, -8.11, 10.113], [-0.318, -7.852, 10.152], [-7.542, -3.957, 10.315], [0.435, -11.924, 10.33], [1.517, -9.307, 11.255], [2.382, -11.532, 11.621], [-2.376, -8.035, 11.586], [-6.084, -8.62, 11.752], [-2.653, -4.501, 11.766], [-0.893, -13.346, 11.823], [-5.357, -4.068, 11.879], [-2.94, -11.726, 11.85], [-1.147, -10.226, 12.004], [1.213, -6.966, 12.015], [-6.107, -6.308, 12.214], [-3.29, -14.085, 12.3], [-0.66, -3.36, 12.337], [-1.077, -6.19, 12.538], [0.18, -0.725, 12.946], [1.404, -13.162, 12.983], [-3.79, -6.453, 12.997], [-3.52, -9.488, 13.182], [-4.936, -11.874, 13.125], [2.337, -10.605, 13.794], [-2.959, -3.907, 13.962], [0.242, -8.606, 13.874], [-2.871, -15.124, 14.105], [-1.528, -9.711, 14.037], [-0.172, -4.424, 14.055], [-1.047, -14.123, 14.161], [-6.379, -7.352, 14.242], [1.222, -6.089, 14.341], [-0.271, -11.397, 14.544], [-5.559, -4.782, 14.753], [2.014, -12.386, 14.903], [-3.309, -5.734, 15.01], [-2.159, -7.814, 15.027], [-0.838, -2.494, 15.085], [-4.594, -10.915, 14.92], [-3.441, -13.215, 15.109], [-1.158, -5.345, 15.606], [-2.636, -10.567, 15.649], [-3.977, -15.916, 15.714], [-6.906, -5.907, 15.939], [0.011, -7.313, 15.678], [-1.434, -12.651, 15.777], [-4.494, -6.975, 16.16], [2.15, -8.266, 15.939], [-3.199, -1.62, 16.047], [-5.022, -9.638, 16.551], [1.646, -11.017, 16.587], [-3.559, -4.402, 16.708], [-1.892, -3.226, 16.885], [-3.207, -8.623, 16.835], [-4.637, -13.922, 16.886], [0.854, -3.825, 16.887], [-0.433, -9.177, 16.706], [-1.756, -14.546, 16.895], [0.525, -6.588, 17.616], [-0.818, -11.939, 17.668], [-6.111, -5.273, 17.761], [-0.852, -1.595, 17.759], [-2.209, -6.935, 17.73], [-3.564, -12.276, 17.69], [-1.233, -4.356, 18.578], [-2.509, -9.742, 18.482], [-3.924, -15.004, 18.602], [1.528, -4.913, 18.569], [0.117, -10.214, 18.512], [-5.115, -3.601, 18.628], [-3.398, -2.462, 18.737], [-4.643, -7.919, 18.82], [1.902, -9.151, 18.655], [-3.836, -5.23, 19.426], [-5.192, -10.603, 19.223], [1.49, -11.82, 19.333], [-1.594, -6.213, 19.59], [-2.866, -11.643, 19.557], [-0.186, -0.882, 19.627], [0.967, -3.005, 19.772], [-0.473, -8.268, 19.696], [-1.755, -13.608, 19.771]]}}, {"contact_face": "(110)", "contact_strains_percent": [3.3, -3.6], "area_angstrom2": 112.1, "formula": "B24Ga28In28P61Pd78", "electron_barrier_eV": 0.87, "hole_barrier_eV": 0.86, "interface_energy_J_per_m2": 0.47, "k_mesh": [6, 2, 1], "largest_force_eV_per_angstrom": 0.05, "relaxation_settled": true, "thickest_mixed_layer_angstrom": 1.9, "contact_atoms": 102, "contact_atoms_over_3.6_angstrom_from_the_semiconductors": 52, "structure_from_the_learned_potential": {"lattice_angstrom": [[4.002, 4.002, 0.0], [-16.008, 12.006, 0.0], [4.686, -3.394, 35.431]], "species": ["B", "Pd", "Pd", "Pd", "B", "B", "Pd", "Pd", "Pd", "B", "Pd", "Pd", "Pd", "B", "B", "Pd", "Pd", "Pd", "Pd", "Pd", "Pd", "Pd", "Pd", "Pd", "Pd", "Pd", "P", "P", "P", "Pd", "Pd", "Pd", "Pd", "P", "P", "P", "In", "In", "In", "In", "In", "In", "In", "P", "P", "P", "P", "P", "P", "P", "Ga", "Ga", "Ga", "Ga", "Ga", "Ga", "Ga", "P", "P", "P", "P", "P", "P", "P", "In", "In", "In", "In", "In", "In", "In", "P", "P", "P", "P", "P", "P", "P", "Ga", "Ga", "Ga", "Ga", "Ga", "Ga", "Ga", "P", "P", "P", "P", "P", "P", "P", "In", "In", "In", "In", "In", "In", "In", "P", "P", "P", "P", "P", "P", "P", "Ga", "Ga", "Ga", "Ga", "Ga", "Ga", "Ga", "P", "P", "P", "P", "P", "P", "P", "In", "In", "In", "In", "In", "In", "In", "P", "P", "P", "P", "P", "P", "P", "Ga", "Ga", "Ga", "Ga", "Pd", "Ga", "Pd", "Ga", "Pd", "P", "P", "P", "P", "P", "Ga", "P", "Pd", "Pd", "Pd", "Pd", "Pd", "Pd", "Pd", "Pd", "Pd", "Pd", "Pd", "Pd", "Pd", "B", "B", "Pd", "Pd", "Pd", "Pd", "Pd", "B", "B", "B", "Pd", "B", "Pd", "Pd", "Pd", "Pd", "Pd", "B", "B", "B", "Pd", "Pd", "Pd", "Pd", "Pd", "Pd", "Pd", "Pd", "Pd", "B", "B", "B", "Pd", "Pd", "Pd", "Pd", "Pd", "Pd", "B", "B", "B", "Pd", "Pd", "Pd", "Pd", "Pd", "Pd", "Pd", "Pd", "Pd", "B", "B", "B", "Pd", "Pd", "Pd"], "cartesian_positions_angstrom": [[-13.498, 13.912, -14.995], [2.739, 4.166, -15.057], [-3.119, 7.967, -15.022], [-8.332, 12.098, -14.84], [-3.03, 5.747, -14.973], [-8.279, 9.795, -14.842], [-6.806, 8.041, -14.563], [-12.053, 12.238, -14.397], [-1.361, 4.102, -14.48], [-1.014, 2.082, -14.154], [0.851, 5.941, -14.166], [-9.977, 14.173, -14.004], [-4.674, 9.895, -14.025], [-6.527, 5.871, -14.045], [-11.863, 10.086, -13.875], [-9.598, 8.429, -13.816], [-4.459, 4.343, -13.958], [1.049, 1.377, -13.49], [-7.361, 10.248, -12.877], [-2.384, 6.116, -12.986], [-12.527, 14.506, -12.833], [-5.068, 6.731, -12.73], [-10.258, 10.814, -12.603], [2.684, 5.107, -12.195], [-2.96, 8.729, -12.219], [-8.301, 12.93, -12.111], [-10.787, 12.962, -12.085], [-5.555, 8.844, -12.092], [1.311, 3.182, -11.893], [-7.639, 7.579, -11.853], [-0.104, 4.974, -11.802], [-2.576, 3.639, -11.841], [-12.971, 11.857, -11.755], [-0.886, 7.49, -11.829], [-10.059, 8.048, -11.584], [-15.277, 12.052, -11.605], [-6.001, 6.027, -10.098], [-9.985, 10.142, -10.008], [-2.051, 5.554, -9.97], [-9.914, 14.128, -9.862], [-13.979, 13.85, -9.821], [-5.964, 10.082, -9.839], [-2.042, 2.11, -9.783], [-4.043, 5.999, -8.442], [-8.021, 10.04, -8.369], [-11.915, 10.041, -8.321], [-7.924, 6.019, -8.358], [-11.957, 14.021, -8.31], [-0.088, 5.958, -8.302], [-0.01, 1.987, -8.259], [-11.969, 12.022, -6.997], [-7.984, 8.014, -7.04], [-7.964, 12.026, -7.029], [-4.065, 3.996, -7.06], [-3.99, 7.999, -7.075], [-0.011, 0.002, -6.982], [-0.015, 3.995, -6.968], [-13.988, 12.004, -5.712], [-9.976, 8.004, -5.724], [-9.965, 12.011, -5.715], [-2.026, 8.004, -5.725], [-5.984, 8.009, -5.742], [1.994, 3.994, -5.688], [-2.053, 4.001, -5.723], [-10.005, 14.007, -4.164], [-6.003, 10.005, -4.164], [-10.005, 10.005, -4.164], [-2.001, 6.003, -4.164], [-6.003, 6.003, -4.164], [2.001, 2.001, -4.164], [-2.001, 2.001, -4.164], [-12.006, 10.005, -2.616], [-8.004, 6.003, -2.616], [-8.004, 10.005, -2.616], [0.0, 6.003, -2.616], [-4.002, 6.003, -2.616], [-12.006, 14.007, -2.616], [0.0, 2.001, -2.616], [-12.006, 12.006, -1.308], [-8.004, 8.004, -1.308], [-8.004, 12.006, -1.308], [-4.002, 4.002, -1.308], [-4.002, 8.004, -1.308], [0.0, 0.0, -1.308], [0.0, 4.002, -1.308], [-14.007, 12.006, 0.0], [-10.005, 8.004, 0.0], [-10.005, 12.006, 0.0], [-2.001, 8.004, 0.0], [-6.003, 8.004, 0.0], [2.001, 4.002, 0.0], [-2.001, 4.002, 0.0], [-10.005, 14.007, 1.549], [-6.003, 10.005, 1.549], [-10.005, 10.005, 1.549], [-2.001, 6.003, 1.549], [-6.003, 6.003, 1.549], [2.001, 2.001, 1.549], [-2.001, 2.001, 1.549], [-12.006, 10.005, 3.098], [-8.004, 6.003, 3.098], [-8.004, 10.005, 3.098], [0.0, 6.003, 3.098], [-4.002, 6.003, 3.098], [-12.006, 14.007, 3.098], [0.0, 2.001, 3.098], [-12.006, 12.006, 4.406], [-8.004, 8.004, 4.406], [-8.004, 12.006, 4.406], [-4.002, 4.002, 4.406], [-4.002, 8.004, 4.406], [0.0, 0.0, 4.406], [0.0, 4.002, 4.406], [-14.014, 12.011, 5.728], [-10.003, 8.011, 5.721], [-10.014, 11.984, 5.714], [-1.993, 8.002, 5.695], [-6.002, 8.029, 5.687], [2.0, 3.987, 5.734], [-1.993, 3.97, 5.716], [-1.937, 5.994, 7.221], [-6.009, 6.026, 7.209], [-10.043, 13.986, 7.244], [-1.977, 1.983, 7.287], [-6.016, 10.005, 7.268], [-9.998, 10.002, 7.294], [1.974, 1.993, 7.303], [-3.965, 6.098, 8.728], [-12.052, 9.949, 8.813], [-3.993, 9.976, 8.813], [0.015, 5.922, 8.85], [-7.994, 10.044, 8.868], [-12.021, 14.022, 8.869], [-0.013, 1.919, 8.912], [-3.962, 4.047, 9.898], [-12.235, 11.981, 9.992], [-8.051, 7.981, 10.079], [0.203, 3.9, 10.158], [-4.134, 7.983, 10.169], [-7.918, 12.02, 10.289], [-5.928, 5.725, 10.329], [-12.031, 15.953, 10.36], [-9.902, 9.049, 11.5], [-6.013, 10.744, 11.737], [-14.028, 11.967, 11.735], [-2.692, 3.973, 11.872], [2.025, 3.806, 11.847], [-4.715, 6.756, 12.044], [-2.258, 8.144, 12.14], [-9.33, 11.345, 12.187], [-11.688, 11.304, 12.257], [-7.058, 7.28, 12.316], [-0.479, 4.451, 12.398], [-9.897, 13.608, 12.592], [-4.75, 9.043, 12.733], [-2.216, 1.942, 12.757], [-13.067, 13.863, 12.854], [-7.678, 9.837, 13.108], [-2.77, 5.886, 13.141], [-4.413, 3.509, 13.713], [-9.484, 7.483, 13.881], [-14.852, 11.761, 13.95], [0.235, 2.291, 14.058], [-7.514, 6.198, 14.196], [-12.52, 10.144, 14.07], [-5.315, 6.213, 14.24], [-10.415, 10.056, 14.282], [-8.405, 12.044, 14.468], [2.38, 3.945, 14.497], [-3.067, 8.108, 14.751], [-1.644, 1.954, 14.765], [-12.149, 14.338, 14.919], [-1.632, 6.322, 15.034], [-12.122, 12.11, 14.969], [-6.886, 10.36, 15.088], [-1.821, 4.024, 15.012], [-6.987, 8.058, 15.202], [-4.825, 9.775, 15.873], [0.472, 5.579, 15.613], [-9.998, 13.84, 15.652], [-4.854, 7.55, 15.992], [0.633, 3.442, 15.785], [-10.068, 11.573, 15.822], [-3.386, 5.814, 16.204], [-13.939, 13.766, 16.071], [-8.548, 9.907, 16.312], [-1.089, 7.547, 16.682], [-11.755, 15.632, 16.67], [-6.429, 11.807, 16.635], [-6.156, 6.069, 16.939], [-0.86, 2.19, 16.79], [-11.471, 10.302, 16.904], [-8.36, 7.862, 17.03], [-3.024, 3.804, 16.909], [-13.594, 11.765, 16.839], [-3.88, 7.916, 17.873], [1.449, 3.924, 17.704], [-9.202, 12.097, 17.711], [-6.542, 8.669, 17.85], [-1.299, 4.803, 17.746], [-11.916, 12.908, 17.705], [-6.24, 5.042, 18.801], [-0.772, 0.889, 18.487], [-11.4, 8.968, 18.532], [-8.294, 6.537, 18.687], [-3.08, 2.555, 18.598], [-13.625, 10.655, 18.631], [-9.337, 9.052, 18.966], [-4.088, 5.137, 18.884], [-14.663, 13.15, 18.77], [-7.138, 10.89, 19.22], [-1.867, 6.984, 19.436], [-12.52, 14.988, 19.399], [-5.674, 9.261, 19.746], [-0.435, 5.167, 19.645], [-11.031, 13.309, 19.622], [-5.773, 6.976, 19.943], [-0.526, 2.839, 19.69], [-10.917, 11.137, 19.667]]}, "structure_relaxed_in_r2scan": {"lattice_angstrom": [[4.002, 4.002, 0.0], [-16.008, 12.006, 0.0], [4.65, -3.406, 35.495]], "species": ["B", "Pd", "Pd", "Pd", "B", "B", "Pd", "Pd", "Pd", "B", "Pd", "Pd", "Pd", "B", "B", "Pd", "Pd", "Pd", "Pd", "Pd", "Pd", "Pd", "Pd", "Pd", "Pd", "Pd", "P", "P", "P", "Pd", "Pd", "Pd", "Pd", "P", "P", "P", "In", "In", "In", "In", "In", "In", "In", "P", "P", "P", "P", "P", "P", "P", "Ga", "Ga", "Ga", "Ga", "Ga", "Ga", "Ga", "P", "P", "P", "P", "P", "P", "P", "In", "In", "In", "In", "In", "In", "In", "P", "P", "P", "P", "P", "P", "P", "Ga", "Ga", "Ga", "Ga", "Ga", "Ga", "Ga", "P", "P", "P", "P", "P", "P", "P", "In", "In", "In", "In", "In", "In", "In", "P", "P", "P", "P", "P", "P", "P", "Ga", "Ga", "Ga", "Ga", "Ga", "Ga", "Ga", "P", "P", "P", "P", "P", "P", "P", "In", "In", "In", "In", "In", "In", "In", "P", "P", "P", "P", "P", "P", "P", "Ga", "Ga", "Ga", "Ga", "Pd", "Ga", "Pd", "Ga", "Pd", "P", "P", "P", "P", "P", "Ga", "P", "Pd", "Pd", "Pd", "Pd", "Pd", "Pd", "Pd", "Pd", "Pd", "Pd", "Pd", "Pd", "Pd", "B", "B", "Pd", "Pd", "Pd", "Pd", "Pd", "B", "B", "B", "Pd", "B", "Pd", "Pd", "Pd", "Pd", "Pd", "B", "B", "B", "Pd", "Pd", "Pd", "Pd", "Pd", "Pd", "Pd", "Pd", "Pd", "B", "B", "B", "Pd", "Pd", "Pd", "Pd", "Pd", "Pd", "B", "B", "B", "Pd", "Pd", "Pd", "Pd", "Pd", "Pd", "Pd", "Pd", "Pd", "B", "B", "B", "Pd", "Pd", "Pd"], "cartesian_positions_angstrom": [[-13.479, 13.891, -14.956], [2.662, 4.178, -15.141], [-3.061, 8.005, -15.124], [-8.275, 12.112, -14.94], [-3.008, 5.767, -15.086], [-8.236, 9.785, -14.883], [-6.748, 8.017, -14.569], [-11.991, 12.215, -14.332], [-1.364, 4.096, -14.583], [-1.024, 2.079, -14.216], [0.834, 5.983, -14.227], [-9.938, 14.17, -14.118], [-4.602, 9.905, -14.046], [-6.431, 5.836, -14.09], [-11.83, 10.042, -13.928], [-9.577, 8.429, -13.868], [-4.449, 4.366, -13.99], [1.017, 1.471, -13.481], [-7.355, 10.25, -12.963], [-2.376, 6.094, -13.104], [-12.51, 14.518, -12.905], [-5.055, 6.682, -12.665], [-10.333, 10.702, -12.497], [2.639, 5.106, -12.251], [-2.94, 8.703, -12.228], [-8.4, 12.852, -12.182], [-10.798, 12.918, -12.181], [-5.509, 8.821, -12.144], [1.332, 3.183, -11.84], [-7.618, 7.662, -11.798], [-0.098, 5.002, -11.837], [-2.594, 3.676, -11.837], [-13.032, 11.984, -11.652], [-0.893, 7.418, -11.903], [-10.073, 8.131, -11.608], [-15.354, 12.113, -11.618], [-6.011, 6.056, -10.1], [-9.989, 10.111, -9.904], [-2.007, 5.505, -9.938], [-9.898, 14.088, -9.929], [-14.017, 13.861, -9.768], [-5.976, 10.088, -9.912], [-2.047, 2.099, -9.812], [-4.036, 5.996, -8.449], [-7.98, 10.04, -8.351], [-11.957, 10.027, -8.287], [-7.954, 6.011, -8.378], [-11.936, 14.013, -8.341], [-0.07, 5.957, -8.276], [-0.033, 1.992, -8.238], [-11.984, 12.028, -6.999], [-7.982, 8.0, -7.049], [-7.969, 12.015, -7.004], [-4.064, 4.006, -7.054], [-4.002, 7.992, -7.082], [-0.011, -0.011, -6.988], [-0.023, 3.998, -6.951], [-13.996, 12.008, -5.709], [-9.973, 8.006, -5.719], [-9.98, 12.009, -5.711], [-2.034, 8.007, -5.726], [-5.99, 8.005, -5.738], [1.998, 3.991, -5.687], [-2.06, 4.004, -5.71], [-10.005, 14.007, -4.164], [-6.003, 10.005, -4.164], [-10.005, 10.005, -4.164], [-2.001, 6.003, -4.164], [-6.003, 6.003, -4.164], [2.001, 2.001, -4.164], [-2.001, 2.001, -4.164], [-12.006, 10.005, -2.616], [-8.004, 6.003, -2.616], [-8.004, 10.005, -2.616], [0.0, 6.003, -2.616], [-4.002, 6.003, -2.616], [-12.006, 14.007, -2.616], [0.0, 2.001, -2.616], [-12.006, 12.006, -1.308], [-8.004, 8.004, -1.308], [-8.004, 12.006, -1.308], [-4.002, 4.002, -1.308], [-4.002, 8.004, -1.308], [0.0, 0.0, -1.308], [0.0, 4.002, -1.308], [-14.007, 12.006, 0.0], [-10.005, 8.004, 0.0], [-10.005, 12.006, 0.0], [-2.001, 8.004, 0.0], [-6.003, 8.004, 0.0], [2.001, 4.002, 0.0], [-2.001, 4.002, 0.0], [-10.005, 14.007, 1.549], [-6.003, 10.005, 1.549], [-10.005, 10.005, 1.549], [-2.001, 6.003, 1.549], [-6.003, 6.003, 1.549], [2.001, 2.001, 1.549], [-2.001, 2.001, 1.549], [-12.006, 10.005, 3.098], [-8.004, 6.003, 3.098], [-8.004, 10.005, 3.098], [0.0, 6.003, 3.098], [-4.002, 6.003, 3.098], [-12.006, 14.007, 3.098], [0.0, 2.001, 3.098], [-12.006, 12.006, 4.406], [-8.004, 8.004, 4.406], [-8.004, 12.006, 4.406], [-4.002, 4.002, 4.406], [-4.002, 8.004, 4.406], [0.0, 0.0, 4.406], [0.0, 4.002, 4.406], [-14.01, 12.015, 5.728], [-10.001, 8.022, 5.709], [-10.012, 11.99, 5.71], [-1.993, 8.012, 5.701], [-6.001, 8.032, 5.679], [2.001, 3.995, 5.733], [-1.998, 3.983, 5.716], [-1.928, 6.002, 7.228], [-5.998, 6.039, 7.218], [-10.032, 13.989, 7.246], [-1.982, 1.996, 7.292], [-6.002, 10.012, 7.242], [-9.981, 10.005, 7.289], [1.995, 2.0, 7.31], [-3.948, 6.122, 8.743], [-12.029, 9.978, 8.8], [-4.003, 10.026, 8.805], [0.015, 5.948, 8.862], [-7.964, 10.057, 8.85], [-11.998, 14.036, 8.872], [-0.003, 1.958, 8.904], [-3.985, 4.057, 9.925], [-12.214, 12.002, 10.026], [-8.014, 8.008, 10.09], [0.206, 3.935, 10.176], [-4.104, 8.015, 10.207], [-7.91, 12.035, 10.24], [-5.907, 5.757, 10.322], [-12.011, 15.998, 10.313], [-9.909, 9.066, 11.5], [-5.954, 10.791, 11.768], [-14.024, 11.914, 11.684], [-2.632, 4.02, 11.822], [2.094, 3.747, 11.801], [-4.712, 6.772, 12.045], [-2.173, 8.05, 12.041], [-9.291, 11.391, 12.122], [-11.619, 11.338, 12.29], [-7.062, 7.276, 12.353], [-0.438, 4.368, 12.446], [-9.839, 13.627, 12.541], [-4.75, 9.042, 12.757], [-2.22, 1.938, 12.646], [-13.08, 13.789, 12.885], [-7.672, 9.844, 13.116], [-2.751, 5.884, 13.132], [-4.402, 3.485, 13.684], [-9.474, 7.493, 13.918], [-14.91, 11.697, 13.913], [0.18, 2.238, 14.104], [-7.523, 6.203, 14.219], [-12.567, 10.147, 14.099], [-5.302, 6.233, 14.267], [-10.475, 10.006, 14.335], [-8.473, 12.026, 14.451], [2.309, 3.941, 14.431], [-3.043, 8.114, 14.725], [-1.756, 1.965, 14.701], [-12.189, 14.311, 14.918], [-1.612, 6.331, 15.034], [-12.179, 12.061, 15.05], [-6.916, 10.368, 15.093], [-1.854, 4.009, 15.057], [-7.018, 8.035, 15.269], [-4.847, 9.73, 15.858], [0.41, 5.551, 15.612], [-10.035, 13.819, 15.675], [-4.842, 7.553, 15.988], [0.596, 3.422, 15.778], [-10.108, 11.552, 15.826], [-3.362, 5.841, 16.215], [-13.947, 13.779, 16.09], [-8.556, 9.911, 16.322], [-1.076, 7.562, 16.696], [-11.796, 15.634, 16.626], [-6.416, 11.776, 16.673], [-6.126, 6.068, 16.976], [-0.897, 2.161, 16.789], [-11.469, 10.246, 16.954], [-8.378, 7.934, 17.091], [-3.034, 3.868, 16.969], [-13.664, 11.808, 16.868], [-3.87, 7.898, 17.877], [1.416, 3.909, 17.694], [-9.22, 12.06, 17.716], [-6.527, 8.704, 17.902], [-1.29, 4.825, 17.786], [-11.92, 12.892, 17.742], [-6.199, 4.989, 18.787], [-0.769, 0.849, 18.452], [-11.389, 8.88, 18.558], [-8.302, 6.54, 18.663], [-3.086, 2.585, 18.625], [-13.672, 10.648, 18.616], [-9.353, 9.024, 19.034], [-4.077, 5.138, 18.906], [-14.694, 13.116, 18.75], [-7.192, 10.87, 19.301], [-1.859, 6.963, 19.47], [-12.538, 14.972, 19.376], [-5.674, 9.26, 19.782], [-0.43, 5.171, 19.692], [-11.023, 13.272, 19.679], [-5.775, 6.976, 19.978], [-0.495, 2.836, 19.702], [-10.949, 11.098, 19.672]]}}, {"contact_face": "(11-1)", "contact_strains_percent": [5.0, -5.1], "area_angstrom2": 96.1, "formula": "B22Ga24In30P55Pd65", "electron_barrier_eV": 0.98, "hole_barrier_eV": 0.75, "interface_energy_J_per_m2": 0.46, "rough_electron_barriers_at_the_semiconductors_upper_and_lower_faces_from_the_field_in_its_middle_eV": [0.9, 1.06], "k_mesh": [4, 2, 1], "largest_force_eV_per_angstrom": 0.064, "relaxation_settled": true, "thickest_mixed_layer_angstrom": 1.8, "contact_atoms": 87, "contact_atoms_over_3.6_angstrom_from_the_semiconductors": 44, "structure_from_the_learned_potential": {"lattice_angstrom": [[8.004, 0.0, 0.0], [0.0, 12.006, 0.0], [2.054, 3.477, 37.568]], "species": ["B", "B", "Pd", "Pd", "B", "B", "Pd", "Pd", "Pd", "Pd", "Pd", "Pd", "Pd", "Pd", "Pd", "Pd", "Pd", "B", "Pd", "B", "Pd", "B", "P", "Pd", "P", "Pd", "Pd", "Pd", "P", "P", "Pd", "Pd", "P", "P", "In", "In", "In", "In", "In", "In", "P", "P", "P", "P", "P", "P", "Ga", "Ga", "Ga", "Ga", "Ga", "Ga", "P", "P", "P", "P", "P", "P", "In", "In", "In", "In", "In", "In", "P", "P", "P", "P", "P", "P", "Ga", "Ga", "Ga", "Ga", "Ga", "Ga", "P", "P", "P", "P", "P", "P", "In", "In", "In", "In", "In", "In", "P", "P", "P", "P", "P", "P", "Ga", "Ga", "Ga", "Ga", "Ga", "Ga", "P", "P", "P", "P", "P", "P", "In", "In", "In", "In", "In", "In", "P", "P", "P", "P", "P", "P", "Ga", "Ga", "Ga", "Ga", "Ga", "Ga", "P", "P", "P", "P", "P", "P", "In", "In", "Pd", "In", "In", "Pd", "Pd", "In", "In", "Pd", "Pd", "P", "Pd", "B", "Pd", "Pd", "Pd", "Pd", "Pd", "B", "Pd", "B", "Pd", "Pd", "Pd", "Pd", "Pd", "Pd", "B", "B", "Pd", "Pd", "B", "B", "Pd", "Pd", "Pd", "Pd", "B", "B", "Pd", "Pd", "B", "B", "Pd", "Pd", "Pd", "Pd", "Pd", "Pd", "Pd", "Pd", "Pd", "Pd", "Pd", "Pd", "B", "B", "Pd", "Pd", "B", "B", "Pd", "Pd", "Pd", "Pd"], "cartesian_positions_angstrom": [[7.528, 10.961, -15.47], [3.515, 5.059, -15.486], [7.509, 8.83, -15.422], [3.527, 2.787, -15.448], [5.732, 2.508, -15.191], [1.684, 8.505, -15.14], [7.838, 6.008, -15.105], [3.86, 11.962, -15.013], [5.356, 7.14, -14.759], [1.351, 1.201, -14.655], [6.562, 0.627, -14.559], [2.523, 6.666, -14.436], [1.565, 4.011, -14.124], [5.496, 9.868, -13.9], [4.326, 4.743, -13.505], [2.804, 9.369, -13.391], [0.249, 10.751, -13.372], [2.581, 2.328, -13.397], [6.941, 3.13, -13.272], [0.819, 5.842, -13.256], [0.524, 7.916, -12.974], [5.961, 7.92, -12.895], [4.003, 11.328, -12.796], [4.509, 1.804, -12.98], [7.913, 1.054, -12.643], [6.649, 5.894, -12.489], [2.126, 0.514, -12.04], [4.21, 7.18, -12.045], [6.884, 9.352, -11.975], [0.571, 4.422, -11.951], [6.094, 11.807, -11.811], [2.773, 3.574, -11.58], [5.25, 3.718, -11.53], [2.23, 8.215, -11.382], [1.998, 10.485, -10.082], [2.064, 5.908, -10.034], [5.942, 1.694, -9.916], [5.85, 5.979, -9.964], [2.014, 1.829, -9.743], [6.016, 10.275, -9.646], [-0.026, 6.034, -8.479], [7.946, 2.013, -8.342], [3.906, 10.021, -8.342], [0.116, 10.073, -8.315], [3.956, 5.966, -8.301], [4.031, 1.942, -8.241], [0.014, 0.03, -6.989], [-0.021, 4.054, -7.089], [0.024, 8.005, -7.089], [4.012, 11.97, -6.96], [4.01, 3.975, -6.99], [3.986, 8.0, -7.037], [6.021, -0.007, -5.687], [6.02, 4.009, -5.715], [6.017, 8.008, -5.752], [2.007, 12.009, -5.684], [1.974, 4.005, -5.734], [1.994, 7.997, -5.723], [6.003, 10.005, -4.164], [6.003, 2.001, -4.164], [6.003, 6.003, -4.164], [2.001, 10.005, -4.164], [2.001, 2.001, -4.164], [2.001, 6.003, -4.164], [8.004, 10.005, -2.616], [0.0, 2.001, -2.616], [0.0, 6.003, -2.616], [4.002, 10.005, -2.616], [4.002, 2.001, -2.616], [4.002, 6.003, -2.616], [0.0, 0.0, -1.308], [0.0, 4.002, -1.308], [0.0, 8.004, -1.308], [4.002, 12.006, -1.308], [4.002, 4.002, -1.308], [4.002, 8.004, -1.308], [6.003, 0.0, 0.0], [6.003, 4.002, 0.0], [6.003, 8.004, 0.0], [2.001, 12.006, 0.0], [2.001, 4.002, 0.0], [2.001, 8.004, 0.0], [6.003, 10.005, 1.549], [6.003, 2.001, 1.549], [6.003, 6.003, 1.549], [2.001, 10.005, 1.549], [2.001, 2.001, 1.549], [2.001, 6.003, 1.549], [8.004, 10.005, 3.098], [0.0, 2.001, 3.098], [0.0, 6.003, 3.098], [4.002, 10.005, 3.098], [4.002, 2.001, 3.098], [4.002, 6.003, 3.098], [0.0, 0.0, 4.406], [0.0, 4.002, 4.406], [0.0, 8.004, 4.406], [4.002, 12.006, 4.406], [4.002, 4.002, 4.406], [4.002, 8.004, 4.406], [6.006, -0.036, 5.766], [6.005, 3.938, 5.683], [6.007, 8.11, 5.69], [1.993, 11.948, 5.717], [2.001, 3.992, 5.699], [2.0, 8.035, 5.721], [6.026, 6.032, 7.046], [1.972, 1.964, 7.207], [2.02, 6.01, 7.221], [5.992, 1.976, 7.306], [1.98, 9.995, 7.36], [6.012, 10.006, 7.428], [4.112, 6.027, 8.632], [7.94, 6.024, 8.648], [3.924, 1.927, 8.793], [0.032, 2.013, 8.826], [3.955, 9.992, 8.983], [0.033, 9.983, 9.028], [4.022, 4.023, 9.866], [7.926, 4.095, 9.996], [4.009, 7.877, 10.139], [0.011, 7.818, 10.19], [0.039, 0.104, 10.283], [3.961, 0.034, 10.313], [2.006, 4.794, 11.051], [5.954, 3.651, 11.264], [2.041, 7.071, 11.397], [6.002, 7.892, 11.516], [6.004, 0.183, 11.588], [1.993, 0.242, 11.693], [5.334, 5.579, 12.633], [6.496, 10.039, 12.92], [6.254, 2.079, 13.04], [1.567, 10.199, 13.128], [2.717, 3.703, 13.204], [2.751, 7.839, 13.544], [1.903, 1.243, 13.93], [4.46, 0.387, 14.214], [0.527, 6.37, 14.192], [5.847, 7.585, 14.189], [6.591, 4.396, 14.75], [7.742, 2.29, 14.869], [7.744, 11.816, 14.843], [4.18, 8.617, 14.905], [3.732, 5.614, 14.91], [0.134, 8.977, 15.182], [4.164, 2.856, 15.309], [5.478, 10.242, 15.403], [1.339, 4.099, 15.462], [1.709, 11.739, 15.456], [2.739, 9.842, 15.633], [5.577, 6.052, 15.669], [1.948, 7.068, 16.398], [5.976, 1.1, 16.444], [3.132, 0.518, 16.702], [7.218, 6.532, 16.732], [4.632, 7.736, 16.752], [0.644, 1.726, 16.929], [2.699, 5.117, 16.95], [6.717, 11.188, 17.068], [5.032, 4.804, 17.268], [0.907, 10.901, 17.279], [0.87, 8.655, 17.24], [4.854, 2.591, 17.366], [2.871, 3.186, 17.762], [6.855, 9.172, 17.695], [4.778, 10.815, 18.096], [0.792, 4.808, 18.142], [6.761, 5.265, 18.499], [2.729, 11.303, 18.516], [6.719, 3.052, 18.522], [2.731, 9.091, 18.441], [0.873, 2.772, 18.816], [4.891, 8.758, 18.757], [7.056, 0.174, 18.952], [3.105, 6.155, 18.845], [0.57, 7.489, 19.052], [4.522, 1.448, 19.125], [1.789, 0.93, 19.41], [5.826, 6.917, 19.36], [4.75, 4.205, 20.057], [0.761, 10.225, 20.012], [6.023, 9.702, 20.378], [2.016, 3.672, 20.416], [7.469, 4.944, 20.544], [3.473, 10.964, 20.544], [5.623, 2.353, 20.704], [1.643, 8.366, 20.653], [7.792, 2.077, 20.876], [3.82, 8.094, 20.766], [7.759, 11.762, 21.008], [3.779, 5.82, 20.92], [1.786, 6.352, 21.383], [5.755, 0.344, 21.447], [3.673, 1.997, 21.804], [7.69, 7.968, 21.699]]}, "structure_relaxed_in_r2scan": {"lattice_angstrom": [[8.004, 0.0, 0.0], [0.0, 12.006, 0.0], [2.023, 3.47, 37.576]], "species": ["B", "B", "Pd", "Pd", "B", "B", "Pd", "Pd", "Pd", "Pd", "Pd", "Pd", "Pd", "Pd", "Pd", "Pd", "Pd", "B", "Pd", "B", "Pd", "B", "P", "Pd", "P", "Pd", "Pd", "Pd", "P", "P", "Pd", "Pd", "P", "P", "In", "In", "In", "In", "In", "In", "P", "P", "P", "P", "P", "P", "Ga", "Ga", "Ga", "Ga", "Ga", "Ga", "P", "P", "P", "P", "P", "P", "In", "In", "In", "In", "In", "In", "P", "P", "P", "P", "P", "P", "Ga", "Ga", "Ga", "Ga", "Ga", "Ga", "P", "P", "P", "P", "P", "P", "In", "In", "In", "In", "In", "In", "P", "P", "P", "P", "P", "P", "Ga", "Ga", "Ga", "Ga", "Ga", "Ga", "P", "P", "P", "P", "P", "P", "In", "In", "In", "In", "In", "In", "P", "P", "P", "P", "P", "P", "Ga", "Ga", "Ga", "Ga", "Ga", "Ga", "P", "P", "P", "P", "P", "P", "In", "In", "Pd", "In", "In", "Pd", "Pd", "In", "In", "Pd", "Pd", "P", "Pd", "B", "Pd", "Pd", "Pd", "Pd", "Pd", "B", "Pd", "B", "Pd", "Pd", "Pd", "Pd", "Pd", "Pd", "B", "B", "Pd", "Pd", "B", "B", "Pd", "Pd", "Pd", "Pd", "B", "B", "Pd", "Pd", "B", "B", "Pd", "Pd", "Pd", "Pd", "Pd", "Pd", "Pd", "Pd", "Pd", "Pd", "Pd", "Pd", "B", "B", "Pd", "Pd", "B", "B", "Pd", "Pd", "Pd", "Pd"], "cartesian_positions_angstrom": [[7.535, 10.958, -15.481], [3.565, 5.093, -15.494], [7.487, 8.806, -15.468], [3.514, 2.767, -15.468], [5.736, 2.534, -15.183], [1.66, 8.506, -15.106], [7.826, 5.977, -15.106], [3.809, 11.929, -15.014], [5.351, 7.124, -14.73], [1.336, 1.19, -14.671], [6.54, 0.626, -14.579], [2.521, 6.667, -14.456], [1.553, 4.003, -14.13], [5.511, 9.889, -13.91], [4.326, 4.688, -13.537], [2.791, 9.398, -13.38], [0.248, 10.743, -13.396], [2.601, 2.332, -13.456], [6.899, 3.118, -13.344], [0.824, 5.837, -13.254], [0.518, 7.912, -13.007], [5.939, 7.892, -12.837], [4.044, 11.35, -12.779], [4.501, 1.806, -12.967], [7.924, 1.047, -12.667], [6.653, 5.876, -12.497], [2.129, 0.484, -12.066], [4.177, 7.134, -12.069], [6.876, 9.329, -11.976], [0.554, 4.413, -11.959], [6.113, 11.837, -11.823], [2.741, 3.601, -11.609], [5.197, 3.675, -11.471], [2.228, 8.219, -11.365], [2.032, 10.49, -10.076], [2.036, 5.911, -10.043], [5.988, 1.7, -9.9], [5.823, 5.972, -9.98], [2.043, 1.794, -9.763], [6.032, 10.329, -9.654], [-0.043, 6.044, -8.488], [7.98, 2.021, -8.331], [3.926, 10.015, -8.344], [0.131, 10.077, -8.328], [3.932, 5.955, -8.307], [4.052, 1.94, -8.239], [0.028, 0.033, -6.988], [-0.017, 4.06, -7.09], [0.015, 8.01, -7.094], [4.021, 11.966, -6.959], [4.005, 3.969, -6.987], [3.98, 7.997, -7.042], [6.03, -0.007, -5.687], [6.019, 4.011, -5.716], [6.01, 8.01, -5.753], [2.016, 12.009, -5.68], [1.972, 4.007, -5.728], [1.987, 7.999, -5.725], [6.003, 10.005, -4.164], [6.003, 2.001, -4.164], [6.003, 6.003, -4.164], [2.001, 10.005, -4.164], [2.001, 2.001, -4.164], [2.001, 6.003, -4.164], [8.004, 10.005, -2.616], [0.0, 2.001, -2.616], [0.0, 6.003, -2.616], [4.002, 10.005, -2.616], [4.002, 2.001, -2.616], [4.002, 6.003, -2.616], [0.0, 0.0, -1.308], [0.0, 4.002, -1.308], [0.0, 8.004, -1.308], [4.002, 12.006, -1.308], [4.002, 4.002, -1.308], [4.002, 8.004, -1.308], [6.003, 0.0, 0.0], [6.003, 4.002, 0.0], [6.003, 8.004, 0.0], [2.001, 12.006, 0.0], [2.001, 4.002, 0.0], [2.001, 8.004, 0.0], [6.003, 10.005, 1.549], [6.003, 2.001, 1.549], [6.003, 6.003, 1.549], [2.001, 10.005, 1.549], [2.001, 2.001, 1.549], [2.001, 6.003, 1.549], [8.004, 10.005, 3.098], [0.0, 2.001, 3.098], [0.0, 6.003, 3.098], [4.002, 10.005, 3.098], [4.002, 2.001, 3.098], [4.002, 6.003, 3.098], [0.0, 0.0, 4.406], [0.0, 4.002, 4.406], [0.0, 8.004, 4.406], [4.002, 12.006, 4.406], [4.002, 4.002, 4.406], [4.002, 8.004, 4.406], [6.007, -0.034, 5.768], [6.004, 3.94, 5.685], [6.006, 8.113, 5.692], [1.993, 11.953, 5.715], [2.001, 3.99, 5.7], [2.001, 8.036, 5.726], [6.027, 6.033, 7.047], [1.972, 1.964, 7.211], [2.018, 6.005, 7.222], [5.994, 1.978, 7.313], [1.989, 10.001, 7.358], [6.02, 10.006, 7.431], [4.112, 6.024, 8.631], [7.938, 6.026, 8.645], [3.928, 1.93, 8.795], [0.033, 2.012, 8.831], [3.965, 9.99, 8.981], [0.045, 9.989, 9.02], [4.029, 4.024, 9.876], [7.92, 4.093, 9.99], [4.026, 7.871, 10.133], [0.018, 7.825, 10.178], [0.047, 0.1, 10.289], [3.976, 0.031, 10.31], [1.998, 4.796, 11.048], [5.96, 3.646, 11.27], [2.047, 7.064, 11.39], [6.013, 7.866, 11.501], [6.016, 0.15, 11.591], [2.009, 0.247, 11.692], [5.348, 5.545, 12.667], [6.494, 10.018, 12.927], [6.334, 2.042, 13.083], [1.554, 10.203, 13.139], [2.662, 3.716, 13.218], [2.715, 7.835, 13.557], [1.942, 1.225, 13.946], [4.505, 0.405, 14.232], [0.491, 6.391, 14.218], [5.866, 7.557, 14.185], [6.588, 4.351, 14.84], [7.803, 2.314, 14.893], [7.741, 11.854, 14.867], [4.178, 8.588, 14.896], [3.736, 5.629, 14.909], [0.093, 9.011, 15.219], [4.117, 2.882, 15.345], [5.476, 10.211, 15.409], [1.364, 4.139, 15.486], [1.728, 11.697, 15.46], [2.708, 9.785, 15.634], [5.561, 6.078, 15.69], [1.932, 7.057, 16.409], [5.967, 1.123, 16.454], [3.147, 0.517, 16.68], [7.213, 6.548, 16.727], [4.639, 7.768, 16.78], [0.665, 1.751, 16.952], [2.706, 5.146, 16.974], [6.71, 11.218, 17.06], [5.019, 4.823, 17.286], [0.912, 10.938, 17.293], [0.894, 8.685, 17.232], [4.85, 2.625, 17.375], [2.873, 3.198, 17.804], [6.868, 9.196, 17.734], [4.779, 10.816, 18.096], [0.782, 4.817, 18.153], [6.77, 5.272, 18.505], [2.756, 11.316, 18.531], [6.712, 3.06, 18.535], [2.727, 9.104, 18.459], [0.853, 2.786, 18.84], [4.886, 8.776, 18.775], [7.066, 0.195, 18.966], [3.105, 6.183, 18.86], [0.58, 7.486, 19.036], [4.536, 1.428, 19.113], [1.815, 0.944, 19.399], [5.842, 6.935, 19.335], [4.721, 4.186, 20.065], [0.746, 10.206, 20.018], [6.01, 9.771, 20.404], [1.992, 3.707, 20.434], [7.436, 4.941, 20.551], [3.449, 10.951, 20.564], [5.63, 2.345, 20.684], [1.672, 8.36, 20.615], [7.79, 2.083, 20.867], [3.846, 8.104, 20.766], [7.656, 11.675, 21.002], [3.738, 5.796, 20.909], [1.768, 6.37, 21.39], [5.731, 0.368, 21.506], [3.616, 1.969, 21.758], [7.652, 7.962, 21.644]]}}, {"contact_face": "(310)", "contact_strains_percent": [5.3, -1.1], "area_angstrom2": 112.1, "formula": "B27Ga28In35P60Pd78", "electron_barrier_eV": 0.9, "hole_barrier_eV": 0.83, "interface_energy_J_per_m2": 0.55, "rough_electron_barriers_at_the_semiconductors_upper_and_lower_faces_from_the_field_in_its_middle_eV": [0.99, 0.82], "k_mesh": [6, 2, 1], "largest_force_eV_per_angstrom": 0.097, "relaxation_settled": true, "thickest_mixed_layer_angstrom": 1.1, "contact_atoms": 105, "contact_atoms_over_3.6_angstrom_from_the_semiconductors": 65, "structure_from_the_learned_potential": {"lattice_angstrom": [[4.002, 4.002, 0.0], [-16.008, 12.006, 0.0], [-1.851, 2.168, 37.288]], "species": ["Pd", "Pd", "Pd", "Pd", "B", "B", "Pd", "B", "Pd", "B", "Pd", "B", "Pd", "Pd", "Pd", "Pd", "Pd", "B", "Pd", "Pd", "B", "Pd", "Pd", "Pd", "Pd", "Pd", "Pd", "P", "Pd", "Pd", "P", "Pd", "P", "P", "Pd", "In", "In", "In", "In", "In", "In", "In", "P", "P", "P", "P", "P", "P", "P", "Ga", "Ga", "Ga", "Ga", "Ga", "Ga", "Ga", "P", "P", "P", "P", "P", "P", "P", "In", "In", "In", "In", "In", "In", "In", "P", "P", "P", "P", "P", "P", "P", "Ga", "Ga", "Ga", "Ga", "Ga", "Ga", "Ga", "P", "P", "P", "P", "P", "P", "P", "In", "In", "In", "In", "In", "In", "In", "P", "P", "P", "P", "P", "P", "P", "Ga", "Ga", "Ga", "Ga", "Ga", "Ga", "Ga", "P", "P", "P", "P", "P", "P", "P", "In", "In", "In", "In", "In", "In", "In", "P", "P", "P", "P", "P", "P", "P", "Ga", "Ga", "Ga", "Ga", "Ga", "Ga", "Ga", "P", "P", "P", "P", "P", "P", "P", "In", "Pd", "In", "In", "In", "In", "In", "Pd", "In", "Pd", "Pd", "Pd", "Pd", "Pd", "Pd", "Pd", "Pd", "Pd", "Pd", "Pd", "Pd", "B", "B", "B", "B", "Pd", "Pd", "Pd", "Pd", "Pd", "Pd", "B", "B", "Pd", "B", "Pd", "B", "Pd", "Pd", "Pd", "Pd", "B", "B", "Pd", "Pd", "Pd", "Pd", "Pd", "Pd", "Pd", "Pd", "B", "B", "Pd", "Pd", "Pd", "Pd", "Pd", "Pd", "B", "B", "B", "B", "Pd", "Pd", "Pd", "Pd", "Pd", "Pd", "B", "B", "Pd", "Pd", "Pd", "Pd", "Pd", "Pd", "Pd", "Pd", "B", "B"], "cartesian_positions_angstrom": [[-6.265, 7.0, -14.975], [-6.384, 9.857, -14.835], [1.566, 4.053, -14.731], [-14.36, 13.233, -14.564], [-11.9, 10.2, -14.481], [-8.505, 10.174, -14.474], [-3.821, 8.594, -14.474], [-8.228, 6.612, -14.32], [-11.87, 14.871, -14.125], [-3.226, 3.827, -14.101], [-3.854, 5.851, -14.118], [-0.398, 0.874, -13.918], [-11.734, 12.128, -13.721], [-1.332, 7.479, -13.57], [-9.423, 13.669, -13.204], [-1.252, 4.721, -13.393], [-10.274, 9.793, -13.202], [-13.139, 13.683, -12.912], [-2.656, 2.126, -12.929], [-7.865, 8.317, -12.913], [0.62, 4.183, -12.848], [-7.858, 11.163, -12.694], [0.03, 2.298, -12.329], [-6.318, 5.915, -12.416], [-5.128, 9.962, -12.346], [2.51, 3.707, -12.069], [-14.312, 12.137, -12.058], [-10.03, 11.848, -11.791], [-3.847, 7.33, -11.851], [-3.423, 4.406, -11.717], [-9.921, 8.091, -11.565], [-11.809, 13.426, -11.274], [-6.054, 8.031, -11.486], [-1.656, 7.949, -11.29], [-8.174, 12.768, -10.523], [-2.074, 2.202, -10.278], [1.789, 2.036, -10.021], [-1.991, 5.683, -9.919], [-9.858, 10.203, -9.796], [-13.933, 10.804, -9.866], [-5.942, 10.065, -9.737], [-5.941, 6.034, -9.678], [-0.16, 2.051, -8.439], [0.065, 5.963, -8.438], [-11.997, 9.992, -8.356], [-12.046, 14.028, -8.521], [-7.941, 10.003, -8.216], [-3.91, 6.013, -8.236], [-7.97, 6.0, -8.203], [-12.025, 12.107, -7.083], [-7.984, 7.992, -6.939], [-8.022, 12.043, -6.971], [-3.978, 3.946, -7.052], [-3.95, 7.974, -6.932], [-0.067, 0.028, -7.127], [0.009, 4.006, -7.074], [-14.042, 12.013, -5.78], [-10.01, 8.015, -5.696], [-10.04, 12.013, -5.728], [-1.945, 7.996, -5.692], [-5.978, 8.007, -5.681], [1.993, 3.992, -5.739], [-1.983, 3.994, -5.73], [-10.005, 14.007, -4.164], [-6.003, 10.005, -4.164], [-10.005, 10.005, -4.164], [-2.001, 6.003, -4.164], [-6.003, 6.003, -4.164], [2.001, 2.001, -4.164], [-2.001, 2.001, -4.164], [-12.006, 10.005, -2.616], [-8.004, 6.003, -2.616], [-8.004, 10.005, -2.616], [0.0, 6.003, -2.616], [-4.002, 6.003, -2.616], [-12.006, 14.007, -2.616], [0.0, 2.001, -2.616], [-12.006, 12.006, -1.308], [-8.004, 8.004, -1.308], [-8.004, 12.006, -1.308], [-4.002, 4.002, -1.308], [-4.002, 8.004, -1.308], [0.0, 0.0, -1.308], [0.0, 4.002, -1.308], [-14.007, 12.006, 0.0], [-10.005, 8.004, 0.0], [-10.005, 12.006, 0.0], [-2.001, 8.004, 0.0], [-6.003, 8.004, 0.0], [2.001, 4.002, 0.0], [-2.001, 4.002, 0.0], [-10.005, 14.007, 1.549], [-6.003, 10.005, 1.549], [-10.005, 10.005, 1.549], [-2.001, 6.003, 1.549], [-6.003, 6.003, 1.549], [2.001, 2.001, 1.549], [-2.001, 2.001, 1.549], [-12.006, 10.005, 3.098], [-8.004, 6.003, 3.098], [-8.004, 10.005, 3.098], [0.0, 6.003, 3.098], [-4.002, 6.003, 3.098], [-12.006, 14.007, 3.098], [0.0, 2.001, 3.098], [-12.006, 12.006, 4.406], [-8.004, 8.004, 4.406], [-8.004, 12.006, 4.406], [-4.002, 4.002, 4.406], [-4.002, 8.004, 4.406], [0.0, 0.0, 4.406], [0.0, 4.002, 4.406], [-14.008, 12.017, 5.74], [-10.012, 8.019, 5.704], [-10.013, 12.022, 5.712], [-2.002, 7.973, 5.693], [-6.001, 8.001, 5.682], [2.01, 3.988, 5.727], [-1.993, 3.967, 5.714], [-6.018, 5.989, 7.196], [-6.022, 10.001, 7.217], [-10.038, 10.026, 7.258], [-1.986, 5.974, 7.247], [-10.037, 14.009, 7.292], [-1.938, 1.977, 7.295], [1.994, 2.01, 7.324], [-4.032, 5.976, 8.732], [-8.014, 6.028, 8.738], [-8.012, 9.966, 8.769], [-12.025, 9.978, 8.826], [-12.016, 14.052, 8.889], [0.026, 5.946, 8.789], [0.022, 2.011, 8.938], [-4.043, 8.012, 9.971], [-12.037, 12.006, 10.099], [-3.99, 3.964, 10.019], [-7.817, 11.944, 10.076], [-7.998, 7.988, 10.111], [3.979, 4.011, 10.285], [-0.012, 4.041, 10.242], [-9.916, 11.803, 11.247], [-2.048, 7.873, 11.217], [-5.987, 8.122, 11.363], [-13.972, 12.109, 11.612], [-2.091, 4.051, 11.442], [-9.927, 7.778, 11.528], [1.984, 4.155, 11.644], [-5.971, 5.946, 12.548], [-11.726, 11.678, 12.825], [-9.692, 13.772, 12.796], [-2.43, 6.045, 12.998], [-9.719, 9.812, 13.101], [1.704, 2.239, 13.335], [-2.333, 2.315, 13.297], [-7.566, 11.676, 13.453], [-5.789, 9.601, 13.538], [3.603, 4.426, 13.587], [-7.625, 7.25, 14.243], [-3.391, 8.282, 14.205], [-11.807, 13.895, 14.507], [-13.74, 11.826, 14.604], [-0.555, 6.889, 14.874], [-4.76, 5.848, 14.834], [-9.972, 11.945, 15.102], [-0.233, 2.838, 15.201], [-11.824, 9.846, 15.348], [-2.348, 4.588, 15.306], [-8.301, 9.656, 15.399], [-0.301, 4.91, 15.429], [-7.834, 11.754, 15.512], [-10.04, 14.122, 15.741], [-1.933, 8.377, 15.679], [-5.867, 11.226, 15.915], [1.673, 4.985, 15.715], [-5.652, 8.257, 16.011], [2.121, 1.978, 16.357], [-15.809, 11.925, 16.457], [-7.275, 5.816, 16.604], [-7.736, 7.902, 16.456], [0.016, 1.925, 17.042], [-3.138, 7.034, 16.802], [-10.968, 11.159, 16.989], [-11.232, 13.272, 17.21], [-2.687, 5.047, 17.324], [-8.604, 11.77, 17.43], [-0.62, 5.641, 17.421], [-13.078, 11.138, 17.403], [-4.722, 4.601, 17.39], [-4.788, 8.955, 17.924], [-12.821, 14.83, 18.015], [-10.204, 9.388, 17.756], [-2.053, 3.078, 17.704], [-7.031, 9.409, 18.027], [0.924, 3.461, 18.256], [-8.692, 7.126, 18.463], [-0.719, 0.983, 18.761], [-5.608, 7.045, 18.608], [-13.794, 13.224, 19.122], [-6.954, 11.544, 18.745], [0.968, 5.643, 18.968], [-11.068, 11.59, 19.335], [-2.934, 5.593, 19.33], [-3.116, 8.573, 19.214], [-11.272, 14.757, 19.539], [-8.679, 13.336, 19.713], [-0.466, 7.284, 19.751], [-5.093, 5.376, 19.777], [-13.173, 11.344, 19.671], [-7.911, 8.54, 20.138], [0.149, 2.567, 20.198], [-0.415, 4.638, 20.257], [-8.426, 10.614, 20.017], [-5.777, 9.234, 20.447], [2.113, 3.414, 20.86], [-1.97, 2.352, 20.68], [-10.056, 8.264, 20.475], [-1.854, 6.335, 21.064], [-9.84, 12.14, 21.004], [-7.272, 6.754, 21.02], [0.655, 0.914, 21.495], [-4.238, 6.85, 21.278], [-12.207, 12.945, 21.502], [-5.853, 4.483, 21.703], [-13.905, 10.467, 21.944], [-2.779, 4.651, 22.079], [-10.917, 10.453, 21.908], [-4.262, 9.025, 21.914], [-12.18, 15.04, 22.03]]}, "structure_relaxed_in_r2scan": {"lattice_angstrom": [[4.002, 4.002, 0.0], [-16.008, 12.006, 0.0], [-1.832, 2.181, 37.301]], "species": ["Pd", "Pd", "Pd", "Pd", "B", "B", "Pd", "B", "Pd", "B", "Pd", "B", "Pd", "Pd", "Pd", "Pd", "Pd", "B", "Pd", "Pd", "B", "Pd", "Pd", "Pd", "Pd", "Pd", "Pd", "P", "Pd", "Pd", "P", "Pd", "P", "P", "Pd", "In", "In", "In", "In", "In", "In", "In", "P", "P", "P", "P", "P", "P", "P", "Ga", "Ga", "Ga", "Ga", "Ga", "Ga", "Ga", "P", "P", "P", "P", "P", "P", "P", "In", "In", "In", "In", "In", "In", "In", "P", "P", "P", "P", "P", "P", "P", "Ga", "Ga", "Ga", "Ga", "Ga", "Ga", "Ga", "P", "P", "P", "P", "P", "P", "P", "In", "In", "In", "In", "In", "In", "In", "P", "P", "P", "P", "P", "P", "P", "Ga", "Ga", "Ga", "Ga", "Ga", "Ga", "Ga", "P", "P", "P", "P", "P", "P", "P", "In", "In", "In", "In", "In", "In", "In", "P", "P", "P", "P", "P", "P", "P", "Ga", "Ga", "Ga", "Ga", "Ga", "Ga", "Ga", "P", "P", "P", "P", "P", "P", "P", "In", "Pd", "In", "In", "In", "In", "In", "Pd", "In", "Pd", "Pd", "Pd", "Pd", "Pd", "Pd", "Pd", "Pd", "Pd", "Pd", "Pd", "Pd", "B", "B", "B", "B", "Pd", "Pd", "Pd", "Pd", "Pd", "Pd", "B", "B", "Pd", "B", "Pd", "B", "Pd", "Pd", "Pd", "Pd", "B", "B", "Pd", "Pd", "Pd", "Pd", "Pd", "Pd", "Pd", "Pd", "B", "B", "Pd", "Pd", "Pd", "Pd", "Pd", "Pd", "B", "B", "B", "B", "Pd", "Pd", "Pd", "Pd", "Pd", "Pd", "B", "B", "Pd", "Pd", "Pd", "Pd", "Pd", "Pd", "Pd", "Pd", "B", "B"], "cartesian_positions_angstrom": [[-6.268, 7.004, -14.961], [-6.41, 9.844, -14.877], [1.521, 4.024, -14.765], [-14.368, 13.229, -14.555], [-11.904, 10.224, -14.485], [-8.515, 10.152, -14.49], [-3.824, 8.58, -14.447], [-8.217, 6.59, -14.341], [-11.902, 14.887, -14.107], [-3.229, 3.83, -14.143], [-3.836, 5.838, -14.11], [-0.418, 0.886, -13.944], [-11.751, 12.133, -13.695], [-1.335, 7.49, -13.596], [-9.436, 13.681, -13.221], [-1.227, 4.725, -13.407], [-10.272, 9.796, -13.154], [-13.152, 13.701, -12.891], [-2.651, 2.141, -12.995], [-7.849, 8.328, -12.88], [0.631, 4.201, -12.831], [-7.856, 11.203, -12.76], [0.021, 2.314, -12.349], [-6.363, 5.926, -12.391], [-5.201, 9.992, -12.4], [2.508, 3.773, -12.057], [-14.328, 12.156, -12.06], [-9.997, 11.871, -11.743], [-3.806, 7.36, -11.853], [-3.374, 4.378, -11.723], [-9.918, 8.075, -11.495], [-11.8, 13.438, -11.268], [-6.005, 8.019, -11.473], [-1.603, 7.961, -11.291], [-8.119, 12.853, -10.598], [-2.064, 2.169, -10.299], [1.796, 2.091, -10.029], [-2.006, 5.707, -9.913], [-9.873, 10.222, -9.781], [-13.932, 10.832, -9.862], [-5.942, 10.036, -9.743], [-5.946, 6.024, -9.677], [-0.153, 2.039, -8.436], [0.067, 5.955, -8.45], [-12.012, 9.971, -8.354], [-12.031, 14.007, -8.506], [-7.947, 9.998, -8.228], [-3.927, 6.005, -8.222], [-7.974, 5.988, -8.202], [-12.022, 12.086, -7.08], [-7.996, 7.986, -6.94], [-8.023, 12.031, -6.966], [-3.977, 3.926, -7.053], [-3.958, 7.967, -6.925], [-0.05, 0.023, -7.128], [0.011, 3.997, -7.078], [-14.036, 12.01, -5.771], [-10.014, 8.013, -5.693], [-10.04, 12.007, -5.724], [-1.948, 7.996, -5.692], [-5.99, 8.009, -5.681], [1.998, 3.99, -5.738], [-1.981, 3.995, -5.728], [-10.005, 14.007, -4.164], [-6.003, 10.005, -4.164], [-10.005, 10.005, -4.164], [-2.001, 6.003, -4.164], [-6.003, 6.003, -4.164], [2.001, 2.001, -4.164], [-2.001, 2.001, -4.164], [-12.006, 10.005, -2.616], [-8.004, 6.003, -2.616], [-8.004, 10.005, -2.616], [0.0, 6.003, -2.616], [-4.002, 6.003, -2.616], [-12.006, 14.007, -2.616], [0.0, 2.001, -2.616], [-12.006, 12.006, -1.308], [-8.004, 8.004, -1.308], [-8.004, 12.006, -1.308], [-4.002, 4.002, -1.308], [-4.002, 8.004, -1.308], [0.0, 0.0, -1.308], [0.0, 4.002, -1.308], [-14.007, 12.006, 0.0], [-10.005, 8.004, 0.0], [-10.005, 12.006, 0.0], [-2.001, 8.004, 0.0], [-6.003, 8.004, 0.0], [2.001, 4.002, 0.0], [-2.001, 4.002, 0.0], [-10.005, 14.007, 1.549], [-6.003, 10.005, 1.549], [-10.005, 10.005, 1.549], [-2.001, 6.003, 1.549], [-6.003, 6.003, 1.549], [2.001, 2.001, 1.549], [-2.001, 2.001, 1.549], [-12.006, 10.005, 3.098], [-8.004, 6.003, 3.098], [-8.004, 10.005, 3.098], [0.0, 6.003, 3.098], [-4.002, 6.003, 3.098], [-12.006, 14.007, 3.098], [0.0, 2.001, 3.098], [-12.006, 12.006, 4.406], [-8.004, 8.004, 4.406], [-8.004, 12.006, 4.406], [-4.002, 4.002, 4.406], [-4.002, 8.004, 4.406], [0.0, 0.0, 4.406], [0.0, 4.002, 4.406], [-14.005, 12.019, 5.735], [-10.012, 8.02, 5.703], [-10.011, 12.026, 5.711], [-2.002, 7.974, 5.692], [-6.0, 8.005, 5.685], [2.009, 3.988, 5.729], [-1.994, 3.967, 5.716], [-6.018, 5.989, 7.198], [-6.018, 10.005, 7.225], [-10.026, 10.028, 7.256], [-1.98, 5.974, 7.248], [-10.02, 14.014, 7.29], [-1.937, 1.976, 7.302], [2.0, 2.006, 7.325], [-4.026, 5.973, 8.725], [-8.006, 6.04, 8.74], [-8.01, 9.97, 8.774], [-12.01, 9.99, 8.829], [-11.998, 14.054, 8.88], [0.026, 5.939, 8.796], [0.029, 2.007, 8.938], [-4.039, 8.009, 9.956], [-12.015, 12.015, 10.111], [-3.988, 3.962, 10.019], [-7.809, 11.951, 10.078], [-7.994, 7.999, 10.128], [3.978, 4.006, 10.284], [-0.001, 4.031, 10.249], [-9.902, 11.784, 11.263], [-2.053, 7.877, 11.201], [-5.966, 8.126, 11.347], [-13.951, 12.112, 11.584], [-2.088, 4.035, 11.433], [-9.93, 7.776, 11.522], [2.003, 4.153, 11.652], [-5.962, 5.951, 12.56], [-11.723, 11.639, 12.82], [-9.69, 13.774, 12.788], [-2.409, 6.04, 12.981], [-9.685, 9.777, 13.137], [1.685, 2.234, 13.328], [-2.332, 2.332, 13.32], [-7.523, 11.653, 13.477], [-5.782, 9.543, 13.563], [3.574, 4.412, 13.591], [-7.639, 7.24, 14.25], [-3.347, 8.26, 14.243], [-11.822, 13.844, 14.506], [-13.798, 11.812, 14.555], [-0.564, 6.904, 14.868], [-4.752, 5.873, 14.845], [-9.954, 11.914, 15.112], [-0.238, 2.85, 15.211], [-11.82, 9.837, 15.361], [-2.349, 4.604, 15.304], [-8.236, 9.64, 15.425], [-0.312, 4.921, 15.409], [-7.855, 11.752, 15.545], [-10.032, 14.115, 15.701], [-1.914, 8.398, 15.708], [-5.873, 11.264, 15.918], [1.652, 4.996, 15.706], [-5.672, 8.227, 16.06], [2.095, 1.9, 16.365], [-15.878, 11.908, 16.425], [-7.34, 5.82, 16.572], [-7.764, 7.907, 16.543], [0.041, 1.906, 17.021], [-3.119, 7.038, 16.838], [-10.975, 11.16, 16.996], [-11.19, 13.265, 17.188], [-2.678, 5.049, 17.319], [-8.64, 11.759, 17.462], [-0.601, 5.641, 17.426], [-13.088, 11.186, 17.364], [-4.74, 4.656, 17.411], [-4.805, 8.949, 17.931], [-12.831, 14.806, 17.96], [-10.214, 9.399, 17.814], [-2.065, 3.08, 17.679], [-7.043, 9.396, 18.079], [0.988, 3.462, 18.263], [-8.718, 7.117, 18.467], [-0.687, 1.009, 18.746], [-5.631, 7.042, 18.644], [-13.77, 13.218, 19.16], [-6.977, 11.557, 18.777], [0.998, 5.644, 18.974], [-11.107, 11.599, 19.361], [-2.905, 5.566, 19.342], [-3.137, 8.578, 19.192], [-11.295, 14.741, 19.483], [-8.677, 13.326, 19.715], [-0.474, 7.272, 19.746], [-5.049, 5.362, 19.748], [-13.21, 11.294, 19.572], [-7.927, 8.568, 20.13], [0.173, 2.574, 20.173], [-0.385, 4.622, 20.254], [-8.461, 10.613, 20.035], [-5.78, 9.269, 20.496], [2.143, 3.451, 20.892], [-1.946, 2.362, 20.674], [-10.048, 8.239, 20.506], [-1.89, 6.387, 21.072], [-9.889, 12.177, 21.024], [-7.28, 6.81, 21.024], [0.634, 0.98, 21.54], [-4.193, 6.885, 21.284], [-12.173, 12.987, 21.546], [-5.84, 4.543, 21.66], [-13.931, 10.554, 21.88], [-2.772, 4.644, 22.053], [-10.918, 10.43, 21.939], [-4.242, 9.045, 21.924], [-12.171, 15.085, 22.07]]}}], "notes_on_the_results": {"notes": ["in cell 2 the two interfaces together are rich in the semiconductor's anions, as the search could choose among a face's endings and add atoms; a real contact with fewer to draw on could have another barrier", "in 3 of its 4 cells the two crystals have mixed, so the interface isn't abrupt: the barrier there is that of the mixed layer found, and not of the contact's own crystal and face, and the interface energy includes the heat of that reaction, as far as this thin cell and short search let it go", "the search could add or remove atoms at the chemical potentials given, as if from a reservoir, and the interface energy includes what that gained; had the two crystals been their only source, with pure elements left over or the alloy's proportions shifted, the same cells would give 0.77 J/m², or less if those elements reacted in turn", "along (001) this ordered alloy is a stack of pure planes, and the search tried only three of each face's four endings, so which parent compound's layer meets the contact, and a surplus of up to a plane, may come from that limit or from only a slight preference"]}, "run_times": ["structure search with the learned potential PET-MAD, 4 runs (196 to 228 atoms): 901 to 1,528 s each on 16 vCPUs (AMD EPYC, Intel Xeon).", "r²SCAN relaxation in our DFT code, 3 runs (196 to 219 atoms): 456 to 875 s each on 16 vCPUs (AMD EPYC, Intel Xeon).", "r²SCAN single point in our DFT code (219 atoms): 533 s on 60 vCPUs (Intel Xeon).", "r²SCAN single point in our DFT code, 2 runs (219 to 228 atoms): 256 to 390 s each on 60 vCPUs (Intel Xeon).", "r²SCAN single point in our DFT code (196 atoms): 255 s on 16 vCPUs (AMD EPYC).", "r²SCAN relaxation in our DFT code (228 atoms): 265 s on 60 vCPUs (Intel Xeon)."]}